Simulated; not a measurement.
{"material": "amorphous SiO₂/largely crystalline HfO₂ with an oxide layer of 50% In and 50% Sc", "family": "dipole layers between amorphous silica and largely crystalline hafnia", "design": {"dopant": "In", "codopant": "Sc", "share": 50}, "added_cations_1e14_per_cm2": {"In": 3.63, "Sc": 3.63}, "method": "Learned potentials made this structure. NEP89 quenched the two films, and PET-MAD relaxed them, and then, with every mass set to 25 u, melted the middle of the stack at 5000 K, held it at 3200 K for 4.5 ps, cooled it to 1400 K in 9 ps and then to 100 K, and relaxed it. r²SCAN at 500 eV (PAW, Γ point, dipole correction) then relaxed it for up to 12 steps, towards 0.12 eV/Å. Atoms tagged 0 stayed where the potentials put them, and those tagged 2 moved as one body. The undoped stacks' and crystalline oxides' values were calculated beforehand in the DFT code, with the same PAW files. A threshold shift is the vacuum step of a blank, which is the same stack with a layer of HfO₂, less this stack's.", "check_against_measurements": "This method missed its check: for six elements, differences between mean shifts were 0.32 V off, where 0.25 was allowed and predicting no change gives 0.44. That supports a large change's direction, and not its size. The other quantities are unchecked. No measured shift was compared for In. Measured with Sc alone, in other stacks: −0.05 V for a whole film of its oxide, with fixed charge taken out (Adachi et al., ECS Transactions 11(4), 157, 2007).", "limits": "There is no silicon channel, gate metal or fixed charge, and the layer was put at the interface by hand. The potentials have no explicit long-range electrostatics. PET-MAD's energies favour large dipoles more than r²SCAN's do, so it probably exaggerates differences between layers. The slab's free faces can set its gap. The melt's height is fixed by an assumed volume for each oxide, which the added thickness mostly repeats.", "note": "This is one small glass. Its step scatters from glass to glass by 0.6 to 1.2 V, depending on the layer, so only the mean of many is a prediction. A state's shares are as the DFT code divides it among the atoms, and another division would give other shares.", "zero_of_the_shifts": "The blank only adds HfO₂ to HfO₂, which should shift nothing, yet its vacuum step lies 0.26 ± 0.05 V from that of the stack with no layer, for an unknown cause. So the zero of these shifts is unsure by about that much, and those from the blank were mostly more negative than the measured ones. This layer's mean shift is negative from the blank and positive from the stack with no layer, so the calculation doesn't show which way it moves a threshold.", "threshold_shift_of_all_cells_V": {"mean": -0.08, "standard_error": 0.066, "cells": 127, "mean_from_the_stack_with_no_layer": 0.192}, "r2SCAN": {"vacuum_step_hafnia_less_silica_eV": -1.644, "slab_gap_eV": 3.541, "highest_filled_state_shares": {"Si": 0.01, "O": 0.95, "Hf": 0.03, "Sc": 0.01, "In": 0.01}, "lowest_empty_state_shares": {"Si": 0.02, "O": 0.52, "Hf": 0.1, "Sc": 0.08, "In": 0.28}, "threshold_shift_V": -0.378, "largest_force_left_eV_per_angstrom": 0.084, "dopants": {"In": {"effective_coordination_number": 5.04, "oxygen_bond_angstrom": 2.153, "share_of_its_oxygens_on_Si": 0.4, "share_of_its_oxygens_on_Hf": 0.65}, "Sc": {"effective_coordination_number": 4.98, "oxygen_bond_angstrom": 2.078, "share_of_its_oxygens_on_Si": 0.26, "share_of_its_oxygens_on_Hf": 0.79}}, "Si_O_Si_bridges": 41, "oxygens_on_one_Si": 15, "O_O_bonds": 0}, "structure_from_the_learned_potentials": {"cell_angstrom": [10.5, 10.5, 29.0], "elements": "Si O Si O Si O Si Si O O O Si O Si O O O Si O O O O Si O Si O O O O Si O O O O O O Si Si Si Si Si O O O O O Si O O O O O O O O O Si O O O Si Si O O O Si O Si O O Si Si O O Hf Hf O O Hf O Hf O O O O Hf Hf O Hf O Hf O O Hf O O O O O Hf O Hf O O O O Hf O O O O Hf O O Hf O O Hf Hf O O Hf O Hf Hf O Hf O O O Hf O O O Hf O O O O O O Hf Hf O Sc O O O O In O In O O In Sc Sc Sc O O O O O In", "tags": "01010000111111011111110110011001001011101000011110000010000101001101001012122112212112211222111221112121111122121111221112221212122122122212122211111111111111111111", "positions_angstrom": [[3.743, 9.258, 7.404], [5.133, 3.631, 11.043], [0.996, 9.025, 6.562], [2.242, 0.532, 12.829], [5.669, 6.847, 7.57], [3.729, 0.395, 7.617], [1.188, 6.043, 6.243], [9.689, 3.949, 6.011], [6.22, 7.959, 13.706], [0.324, 6.353, 12.88], [3.452, 1.943, 15.54], [8.715, 0.978, 9.479], [1.23, 7.65, 10.501], [1.434, 3.728, 10.782], [6.398, 7.084, 8.995], [7.187, 5.177, 10.734], [7.904, 9.555, 15.007], [0.72, 4.805, 13.362], [0.223, 4.503, 10.038], [8.795, 9.915, 10.01], [7.15, 3.332, 12.653], [1.106, 2.148, 11.057], [3.985, 4.706, 6.364], [6.99, 5.05, 19.773], [1.745, 9.86, 13.844], [5.349, 4.508, 5.438], [6.988, 3.467, 7.272], [8.837, 1.811, 10.86], [3.63, 1.483, 10.814], [10.188, 5.199, 8.677], [9.614, 4.097, 7.639], [7.614, 9.898, 12.433], [8.946, 6.193, 8.962], [3.477, 3.138, 6.603], [1.807, 4.388, 12.214], [4.702, 2.614, 8.684], [6.257, 4.434, 11.859], [8.51, 9.06, 11.35], [4.087, 2.886, 10.127], [4.295, 1.884, 7.3], [6.749, 9.446, 13.797], [2.595, 9.152, 6.254], [4.532, 5.652, 7.614], [8.241, 4.316, 5.306], [0.747, 9.041, 8.173], [2.761, 3.796, 9.869], [0.727, 7.704, 12.06], [8.472, 6.872, 15.336], [9.872, 8.628, 12.174], [8.18, 1.117, 6.268], [0.695, 7.567, 5.896], [9.844, 1.242, 8.277], [0.072, 10.287, 6.074], [0.232, 5.026, 5.425], [1.721, 10.182, 10.367], [2.716, 5.594, 5.839], [6.854, 4.629, 6.121], [5.634, 1.477, 6.487], [7.288, 1.22, 8.679], [5.596, 0.016, 14.111], [9.772, 1.103, 6.626], [8.104, 6.133, 16.701], [5.046, 8.304, 7.067], [3.22, 8.6, 8.797], [7.878, 7.649, 10.962], [7.613, 6.483, 9.888], [6.85, 6.189, 6.63], [1.732, 8.842, 9.461], [0.929, 5.877, 7.854], [10.278, 2.436, 5.827], [2.18, 0.937, 11.272], [7.044, 1.832, 7.182], [6.65, 5.153, 16.053], [3.148, 3.208, 21.681], [5.501, 5.043, 18.358], [1.9, 6.699, 23.268], [6.003, 4.954, 23.692], [4.295, 6.75, 18.14], [5.474, 8.538, 18.24], [0.753, 4.95, 23.694], [1.9, 3.202, 23.268], [7.002, 8.394, 19.794], [8.398, 3.201, 21.682], [1.459, 10.289, 17.992], [3.741, 5.899, 15.438], [9.812, 8.45, 22.163], [7.15, 3.202, 23.268], [6.176, 1.407, 16.393], [2.821, 3.289, 19.523], [0.756, 8.45, 23.688], [4.562, 8.454, 22.163], [5.677, 10.203, 21.878], [4.775, 8.516, 16.309], [8.748, 2.34, 12.822], [1.207, 3.176, 17.814], [0.755, 1.452, 23.691], [8.397, 6.705, 21.681], [4.255, 1.557, 19.965], [7.083, 1.388, 19.877], [0.255, 1.402, 18.333], [3.196, 4.955, 23.64], [8.171, 6.743, 19.624], [0.426, 6.698, 21.878], [6.916, 6.761, 17.804], [6.844, 10.1, 17.987], [1.8, 8.464, 19.666], [8.177, 10.112, 19.581], [9.579, 8.46, 19.991], [0.428, 3.202, 21.877], [3.146, 10.201, 21.68], [4.306, 8.599, 19.95], [9.813, 4.95, 22.165], [1.761, 4.971, 19.793], [1.668, 6.659, 17.869], [2.898, 10.304, 19.532], [6.534, 3.272, 18.153], [8.447, 1.455, 23.639], [1.899, 10.2, 23.265], [0.384, 8.472, 18.143], [1.748, 1.54, 19.767], [8.426, 1.887, 14.817], [9.813, 1.452, 22.164], [6.004, 1.452, 23.693], [7.148, 6.703, 23.267], [8.094, 3.154, 19.529], [3.197, 8.452, 23.638], [2.864, 6.692, 19.592], [3.196, 1.454, 23.633], [1.818, 8.438, 12.996], [8.444, 4.953, 23.636], [4.562, 4.953, 22.164], [4.315, 4.938, 20.037], [8.448, 8.453, 23.64], [8.396, 10.204, 21.682], [4.414, 0.261, 15.684], [5.676, 3.202, 21.879], [3.147, 6.702, 21.681], [6.005, 8.455, 23.69], [0.232, 10.165, 14.308], [0.424, 10.201, 21.878], [0.781, 8.155, 16.177], [4.564, 1.452, 22.162], [7.15, 10.202, 23.269], [5.676, 6.704, 21.876], [5.605, 6.347, 14.597], [9.94, 3.829, 13.115], [9.352, 6.918, 17.904], [8.894, 4.706, 17.034], [9.49, 4.852, 19.909], [7.541, 3.244, 16.132], [5.589, 5.344, 12.977], [0.244, 5.048, 18.16], [9.442, 10.094, 17.858], [8.866, 2.165, 17.692], [9.717, 8.433, 14.848], [8.012, 0.472, 16.395], [5.664, 1.401, 18.447], [2.909, 7.548, 16.16], [1.263, 4.673, 14.864], [4.243, 10.382, 17.943], [2.823, 9.597, 15.03], [9.609, 1.433, 20.01], [3.902, 3.765, 17.808], [2.903, 3.877, 15.864]]}, "structure_after_r2SCAN": {"cell_angstrom": [10.5, 10.5, 29.0], "elements": "Si O Si O Si O Si Si O O O Si O Si O O O Si O O O O Si O Si O O O O Si O O O O O O Si Si Si Si Si O O O O O Si O O O O O O O O O Si O O O Si Si O O O Si O Si O O Si Si O O Hf Hf O O Hf O Hf O O O O Hf Hf O Hf O Hf O O Hf O O O O O Hf O Hf O O O O Hf O O O O Hf O O Hf O O Hf Hf O O Hf O Hf Hf O Hf O O O Hf O O O Hf O O O O O O Hf Hf O Sc O O O O In O In O O In Sc Sc Sc O O O O O In", "tags": "01010000111111011111110110011001001011101000011110000010000101001101001012122112212112211222111221112121111122121111221112221212122122122212122211111111111111111111", "positions_angstrom": [[3.743, 9.258, 7.404], [5.178, 3.687, 11.024], [0.996, 9.025, 6.562], [2.264, 0.713, 12.733], [5.669, 6.847, 7.57], [3.729, 0.395, 7.617], [1.188, 6.043, 6.243], [9.689, 3.949, 6.011], [5.982, 8.316, 13.335], [0.283, 6.53, 12.752], [3.428, 2.372, 15.187], [8.719, 0.99, 9.438], [1.242, 7.803, 10.521], [1.491, 3.864, 10.775], [6.398, 7.084, 8.995], [7.255, 5.19, 10.705], [7.721, 9.892, 14.727], [0.695, 5.026, 13.257], [0.245, 4.587, 10.054], [8.84, 9.916, 9.886], [7.185, 3.415, 12.648], [1.122, 2.292, 11.01], [3.985, 4.706, 6.364], [7.044, 5.54, 19.373], [1.632, 10.175, 13.79], [5.349, 4.508, 5.438], [6.988, 3.467, 7.272], [8.874, 1.85, 10.784], [3.643, 1.58, 10.765], [10.188, 5.199, 8.677], [9.614, 4.097, 7.639], [7.548, 10.084, 12.177], [8.946, 6.193, 8.962], [3.477, 3.138, 6.603], [1.85, 4.552, 12.201], [4.702, 2.614, 8.684], [6.301, 4.496, 11.825], [8.467, 9.141, 11.237], [4.117, 2.977, 10.108], [4.295, 1.884, 7.3], [6.587, 9.765, 13.497], [2.595, 9.152, 6.254], [4.532, 5.652, 7.614], [8.241, 4.316, 5.306], [0.747, 9.041, 8.173], [2.817, 3.928, 9.866], [0.7, 7.904, 12.042], [8.308, 7.248, 14.909], [9.813, 8.804, 12.152], [8.18, 1.117, 6.268], [0.695, 7.567, 5.896], [9.844, 1.242, 8.277], [0.072, 10.287, 6.074], [0.232, 5.026, 5.425], [1.726, 10.317, 10.278], [2.716, 5.594, 5.839], [6.854, 4.629, 6.121], [5.634, 1.477, 6.487], [7.288, 1.22, 8.679], [5.489, 0.406, 13.725], [9.772, 1.103, 6.626], [8.083, 6.576, 16.341], [5.046, 8.304, 7.067], [3.22, 8.6, 8.797], [7.91, 7.685, 10.93], [7.631, 6.506, 9.871], [6.85, 6.189, 6.63], [1.748, 8.933, 9.444], [0.929, 5.877, 7.854], [10.278, 2.436, 5.827], [2.185, 1.07, 11.182], [7.044, 1.832, 7.182], [6.592, 5.537, 15.818], [3.24, 3.698, 21.276], [5.558, 5.503, 17.96], [1.991, 7.19, 22.862], [6.094, 5.445, 23.286], [4.305, 7.201, 17.748], [5.518, 8.991, 17.853], [0.845, 5.441, 23.289], [1.992, 3.693, 22.862], [7.066, 8.865, 19.423], [8.49, 3.692, 21.277], [1.477, 10.747, 17.607], [3.699, 6.3, 15.096], [9.903, 8.941, 21.758], [7.242, 3.693, 22.863], [6.187, 1.856, 16.017], [2.876, 3.757, 19.152], [0.847, 8.941, 23.283], [4.654, 8.945, 21.758], [5.769, 10.694, 21.473], [4.833, 8.924, 15.944], [8.852, 2.493, 12.683], [1.272, 3.64, 17.433], [0.847, 1.943, 23.285], [8.488, 7.196, 21.276], [4.31, 2.03, 19.582], [7.145, 1.859, 19.516], [0.303, 1.881, 17.939], [3.288, 5.446, 23.234], [8.22, 7.218, 19.23], [0.517, 7.189, 21.473], [6.921, 7.245, 17.432], [6.855, 10.579, 17.654], [1.864, 8.928, 19.255], [8.218, 10.592, 19.211], [9.651, 8.927, 19.581], [0.519, 3.693, 21.472], [3.238, 10.692, 21.275], [4.369, 9.079, 19.556], [9.904, 5.441, 21.759], [1.808, 5.437, 19.382], [1.682, 7.138, 17.484], [2.938, 10.766, 19.134], [6.568, 3.714, 17.819], [8.539, 1.946, 23.234], [1.99, 10.691, 22.86], [0.402, 8.948, 17.756], [1.806, 2.008, 19.364], [8.554, 2.183, 14.652], [9.904, 1.944, 21.759], [6.096, 1.943, 23.288], [7.24, 7.194, 22.861], [8.156, 3.628, 19.146], [3.289, 8.943, 23.233], [2.905, 7.145, 19.209], [3.288, 1.945, 23.228], [1.694, 8.679, 13.051], [8.536, 5.444, 23.231], [4.654, 5.444, 21.759], [4.37, 5.415, 19.648], [8.539, 8.944, 23.234], [8.488, 10.695, 21.277], [4.398, 0.722, 15.349], [5.768, 3.694, 21.474], [3.239, 7.194, 21.276], [6.097, 8.946, 23.285], [0.102, 10.617, 14.076], [0.515, 10.692, 21.473], [0.688, 8.57, 15.787], [4.656, 1.943, 21.757], [7.242, 10.693, 22.864], [5.768, 7.195, 21.471], [5.586, 6.708, 14.33], [9.951, 4.044, 12.954], [9.329, 7.401, 17.462], [8.897, 5.162, 16.641], [9.561, 5.341, 19.485], [7.559, 3.641, 15.793], [5.641, 5.487, 12.871], [0.283, 5.505, 17.696], [9.459, 10.566, 17.477], [8.904, 2.649, 17.365], [9.574, 8.822, 14.514], [8.023, 0.834, 16.069], [5.706, 1.867, 18.093], [2.929, 7.962, 15.837], [1.157, 4.997, 14.788], [4.27, 10.849, 17.549], [2.74, 10.007, 14.959], [9.687, 1.907, 19.628], [3.973, 4.193, 17.445], [2.914, 4.288, 15.584]]}, "run_times": ["melt and quench of 2 cells with the learned potential PET-MAD, 64 runs (164 atoms): 2,557 to 7,213 s each on 4 vCPUs (AMD EPYC, Intel Xeon).", "r²SCAN relaxation, 128 runs (164 atoms): 101 to 719 s each on 16 vCPUs (AMD EPYC, Intel Xeon).", "HSE06 single point, 4 runs (164 atoms): 594 to 761 s each on 16 vCPUs (AMD EPYC, Intel Xeon)."]}